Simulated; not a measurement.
{"formula": "IrPd2Sb6", "space_group": "P-31m", "property": "electric field gradients and quadrupole couplings", "method": {"name": "r²SCAN", "program": "our DFT code", "known_error": "These runs use's own PAW data, which differ from the ground state's."}, "notes": ["The gradients are for atoms at rest. Vzz is the tensor's principal value of largest size. A coupling is the size of eQVzz/h, for the isotope's tabulated quadrupole moment Q (Stone, IAEA, INDC(NDS)-0833, 2021).", "Spin–orbit coupling is left out, which can move the gradients at and beside Ir and Sb. In our tests it moved some heavy elements' by next to nothing, and Bi's in Bi₂Se₃ by over half."], "caution": "Some of these results are doubtful; see the notes after them.", "structure": {"cell": {"a": 6.831, "c": 5.235}, "sites": [["Ir", "1a", 0, 0, 0], ["Pd", "2d", "1/3", "2/3", 0.5], ["Sb", "6k", 0.352, 0, 0.2205]], "relaxed_in": "r²SCAN", "starting_structure": "a calculated one from the Alexandria database"}, "values": {"sites": {"Ir": {"Vzz_1e21_V_per_m2": -8.29, "asymmetry": 0.0, "Vzz_axis": "along c", "isotope": "191Ir", "quadrupole_coupling_size_MHz": 163, "highest_NQR_line_MHz": 81.7}, "Pd": {"Vzz_1e21_V_per_m2": 1.84, "asymmetry": 0.0, "isotope": "105Pd", "quadrupole_coupling_size_MHz": 29.3, "highest_NQR_line_MHz": 8.79}, "Sb": {"Vzz_1e21_V_per_m2": 14.8, "asymmetry": 0.51, "isotope": "121Sb", "quadrupole_coupling_size_MHz": 194, "highest_NQR_line_MHz": 55.7}}}, "ground_state": {"method": "r²SCAN", "program": "our DFT code", "energy_above_hull_meV_per_atom": 107, "magnetic_order": "none"}, "notes_on_the_results": {"notes": ["By Löwdin's projections in our DFT code, Ir's d orbitals hold 8.18 electrons, and dxy + dx²−y² − (dxz + dyz)/2 − dz² is −0.21, with z along the axis of Vzz. These counts move charge from anions to cations, so they compare only between sites with like neighbours, and to about 0.03 electron. A positive imbalance makes Vzz more positive, but uneven p orbitals, which aren't counted, often outweigh it.", "The gradient at Pd is what is left of large parts that cancel. In our repeats of gradients over 0.3 × 10²¹ V/m² that passed our other checks, our DFT code's and VASP's sizes differed by over a quarter at 3 of 36 sites of Pd.", "The gradient at Ir is less sure than the known error says.", "At Pd and Sb, a coarser mesh of k-points may change the gradient by up to a quarter, or by 0.04 × 10²¹ V/m² where it is small."]}, "run_times": {"this_property": ["Our DFT code, r²SCAN single point with electric field gradients (9 atoms, 2,304 k-points): 2.7 min on 4 vCPUs (Intel Xeon).", "Our DFT code, r²SCAN single point with electric field gradients on a coarser k-mesh as a check (9 atoms, 1,200 k-points): 87 s on 4 vCPUs (Intel Xeon).", "Our DFT code, r²SCAN single point (9 atoms, 640 k-points): 30 s on 4 vCPUs (Intel Xeon).", "Together these used 19 vCPU-minutes."]}}